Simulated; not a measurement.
{"formula": "Na2LiVF6", "space_group": "P2_1/c", "property": "refractive index and optical absorption", "method": {"name": "r²SCAN+U by independent particles, moved to HSE06's gap, without excitons, local fields, phonons or spin–orbit coupling", "program": "dft", "known_error": "We have no test on magnets, and in our tests on 54 other crystals with direct gaps over 1.2 eV, it missed the refractive index measured below the gap by 3% on average."}, "notes": ["In a magnet one shift for all transitions is crude, and those within an ion's own shell, which colour many such crystals, are missing.", "The onsets share the error of HSE06's gap. In our tests on 44 magnetic insulators of 3d metals, HSE06 missed the measured gap, mostly an edge of absorption, by 0.7 eV on average, and was usually too wide.", "Coordinates of k are in the reciprocal axes of the conventional cell.", "The remaining notes are on the crystal's structure and ground state.", "In our tests on five chlorides and bromides, the gap in r²SCAN with a U was up to 1.5 eV too narrow. We have tested no fluoride, whose gap may be several eV too narrow.", "r²SCAN+U can choose the wrong magnetic order, or give one to a crystal that really has none."], "caution": "Some of these results are doubtful; see the notes after them.", "structure": {"cell": {"a": 5.306, "b": 5.507, "c": 9.219, "beta": 124.46}, "sites": [["Na", "4e", 0.2289, 0.0598, 0.7476], ["Li", "2a", 0, 0, 0], ["V", "2d", 0.5, 0, 0.5], ["F", "4e", 0.1546, 0.198, 0.4499], ["F", "4e", 0.2546, 0.7105, 0.4463], ["F", "4e", 0.356, 0.0325, 0.2551]], "relaxed_in": "r²SCAN+U (U = 1 eV on V)", "starting_structure": "a calculated one from the Alexandria database"}, "values": {"refractive_index_at_long_wavelengths": 1.44, "electronic_permittivity": 2.08, "refractive_index_at_589_nm": 1.45, "birefringence_at_long_wavelengths": 0.005, "birefringence_at_589_nm": 0.005, "abbe_number": 76, "onset_of_direct_absorption_at_1_per_μm_eV": 6.06, "onset_above_band_gap_eV": 2.42, "onset_of_direct_absorption_at_10_per_μm_eV": 7.39, "direct_absorption_at_589_nm_per_μm": 0, "efficiency_of_an_ideal_solar_cell_0.5_μm_thick_by_direct_absorption_percent": 0.2}, "ground_state": {"method": "r²SCAN+U", "program": "dft", "energy_above_hull_meV_per_atom": 3, "magnetic_order": "ferromagnetic", "kind_of_order_is_decided_in_this_method": false}, "notes_on_the_results": {"notes": ["Every transition is moved up by 1.82 eV, which makes the least direct gap 3.68 eV, as in HSE06. The band gap in HSE06 is 3.64 eV, and without phonons nothing is absorbed between the two.", "The transition across r²SCAN+U's least direct gap, at the zone-boundary point k = (0.5, 0.5, −0.5), is forbidden or nearly so: its Kane energy 2|p|²/m is under 0.01 eV. No transition at that point up to 3.0 eV higher has a mean Kane energy of 1 eV.", "Direct absorption that is under 1 per μm, but can still matter in a thick piece, begins at the least direct gap of 3.68 eV.", "Some polarisation reaches 1 per μm at 3.78 eV, but from 3.81 to 6.01 eV none does, and only at 7.29 eV do they all. The first polarisation lies along b and the last nearly perpendicular to the ab plane, 90° apart. In between, the strongest absorption falls back to 0.00 per μm, at 4.04 eV.", "Up to 11 eV, the mean ε₂, smoothed by 0.1 eV, has peaks of 0.61 at 7.5 eV, 0.55 at 8.7 eV, 2.3 at 10.0 eV and 2.7 at 10.9 eV.", "A weaker band lies below the main absorption, and the onset at 1 per μm may be either's.", "The remaining notes are on the crystal's structure and ground state.", "Learned potentials relaxed some other structures of this formula and put them higher, and DFT didn't calculate them, so one may still be lower.", "The magnetic order is undecided, since the lowest states are too close to rank with confidence."]}, "run_times": {"this_property": ["HSE06 single point with band energies (20 atoms, 36 k-points, bands at 7 k-points, spin-polarised): 89 s on 16 vCPUs (Intel Xeon).", "r²SCAN+U single point with independent-particle optics (20 atoms, 200 k-points, 100-point k-mesh for the optics, 141 bands, k·p interpolation between the k-points, spin-polarised): 66 s on 16 vCPUs (Intel Xeon).", "r²SCAN+U single point with independent-particle optics (20 atoms, 200 k-points, 1 k-point for the optics, 38 empty bands, spin-polarised): 98 s on 16 vCPUs (Intel Xeon).", "Together these used 67 vCPU-minutes."]}}